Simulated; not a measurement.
{"formula": "VNi2", "space_group": "Immm", "property": "phonon spectrum", "method": {"name": "harmonic phonons by finite displacements in r²SCAN", "program": "The DFT code for the forces and phonopy 4.13 for the interpolation, with our own scripts for the force constants and sums", "known_error": "In our tests on crystals that r²SCAN makes metals without moments, the entropy at 298 K was typically 2% from the measured one and at worst 13% too low (13 crystals), the highest optical frequency at Γ, without any longitudinal shift, typically 4% and at worst 14% (14), and the zone's boundary wasn't tested."}, "notes": ["The force constants are from frozen waves at 12 distinct wavevectors, on a superlattice that is at least 7 Å across.", "The electrons are smeared by 0.15 eV, which weakens any anomaly that comes from the Fermi surface.", "On a superlattice under 10 Å across the displacements may be off by 5% or more, since it has few of the long waves on which they rest.", "The sums over the modes are given whether or not the crystal survives to each temperature, and leave out anharmonicity, thermal expansion and the electrons' part.", "The k-points can move a metal's low modes far: in our tests a denser mesh raised one by half in one metal, and made a large imaginary one real in another.", "An instability that the Fermi surface causes between the calculated wavevectors could be missed, as could a weak one to a uniform strain.", "The Debye temperature is that of a Debye spectrum with the same mean frequency, and can lie far from the usual one, which rests on the sound waves.", "The dispersion's lines are in the reciprocal axes of the conventional cell, and run from Γ up to the wave that doubles the primitive cell. A point with * is interpolated, which is least sure for the lowest branches, and can make a real mode imaginary. On a superlattice under 10 Å across, a low mode with * can be off by half or more, as one was in our test of HfVGe.", "Wavevectors q are in the reciprocal axes of the conventional cell."], "structure": {"cell": {"a": 2.501, "b": 3.534, "c": 7.535}, "sites": [["V", "2a", 0, 0, 0], ["Ni", "4i", 0, 0, 0.3318]], "relaxed_in": "r²SCAN", "starting_structure": "a measured one from the Crystallography Open Database"}, "values": {"has_imaginary_modes": false, "highest_frequency_cm-1": 350, "optical_frequencies_at_gamma_cm-1": [189, 190, 260, 262, 276, 280], "frequencies_at_zone_boundary_cm-1": {"q = (0, 0, 1)": [102, 116, 167, 193, 207, 208, 240, 275, 289], "q = (0, 1/2, 1/2)": [144, 150, 152, 156, 162, 190, 258, 287, 309], "q = (1/2, 1/2, 0)": [155, 155, 182, 227, 241, 241, 269, 276, 320], "q = (1/2, 0, 1/2)": [182, 205, 211, 222, 225, 226, 263, 269, 349]}, "dispersion_cm-1": {"(ζ, 0, 0)": {"ζ = 0": [0, 0, 0, 189, 190, 260, 262, 276, 280], "ζ = 1/4*": [83, 135, 181, 210, 221, 245, 260, 261, 266], "ζ = 1/2": [164, 213, 215, 220, 225, 226, 262, 268, 350], "ζ = 3/4*": [161, 183, 183, 201, 215, 216, 263, 264, 271], "ζ = 1": [102, 116, 167, 193, 207, 208, 240, 275, 289]}, "(0, ζ, 0)": {"ζ = 0": [0, 0, 0, 189, 190, 260, 262, 276, 280], "ζ = 1/4*": [92, 99, 138, 176, 180, 209, 223, 299, 304], "ζ = 1/2": [142, 146, 151, 162, 167, 185, 246, 296, 304], "ζ = 3/4*": [118, 123, 137, 169, 197, 224, 271, 276, 284], "ζ = 1": [102, 116, 167, 193, 207, 208, 240, 275, 289]}, "(0, 0, ζ)": {"ζ = 0": [0, 0, 0, 189, 190, 260, 262, 276, 280], "ζ = 1/4*": [27, 49, 76, 176, 198, 254, 258, 282, 282], "ζ = 1/2": [55, 95, 142, 157, 203, 238, 249, 285, 288], "ζ = 3/4*": [82, 135, 138, 190, 206, 215, 240, 283, 288], "ζ = 1": [102, 116, 167, 193, 207, 208, 240, 275, 289]}}, "density_of_states": {"bin_width_cm-1": 20, "percent_of_modes": [0, 0, 0, 1, 2, 3, 4, 9, 11, 11, 13, 10, 8, 14, 9, 2, 1, 0]}, "mean_frequency_cm-1": 213, "mean_frequency_by_element_cm-1": {"V": 227, "Ni": 206}, "debye_temperature_of_the_mean_frequency_K": 408, "widest_gap_cm-1": 0, "zero_point_energy_meV_per_atom": 39.6, "vibrational_free_energy_meV_per_atom": {"50 K": 39, "100 K": 38, "200 K": 25, "298 K": 2, "600 K": -110, "1000 K": -317}, "vibrational_entropy_J_per_K_mol_atoms": {"50 K": 1.1, "100 K": 6.3, "200 K": 17.9, "298 K": 26.6, "600 K": 43.2, "1000 K": 55.7}, "isochoric_heat_capacity_J_per_K_mol_atoms": {"50 K": 3.3, "100 K": 12.3, "200 K": 20.4, "298 K": 22.7, "600 K": 24.4, "1000 K": 24.7}, "isochoric_specific_heat_at_298_K_J_per_g_K": 0.405, "mean_on_site_force_constant_N_per_m": {"V": 167, "Ni": 156}, "rms_displacement_along_one_axis_at_298_K_Å": {"V": 0.068, "Ni": 0.067}, "rms_displacement_along_one_axis_at_0_K_Å": {"V": 0.041, "Ni": 0.039}, "rms_displacement_by_axis_at_298_K_Å": {"V": {"a": 0.076, "b": 0.062, "c": 0.063}, "Ni": {"a": 0.069, "b": 0.066, "c": 0.065}}}, "ground_state": {"method": "r²SCAN", "program": "dft", "energy_above_hull_meV_per_atom": 0, "magnetic_order": "none"}, "notes_on_the_results": {"notes": ["The zone's boundary is listed only where a wave doubles the cell. The softest mode there has 100% of its kinetic energy on Ni, and moves the atoms mostly along a. Ni moves furthest.", "The spectrum has no gap wider than 6 cm⁻¹."]}, "run_times": {"this_property": ["r²SCAN single point (3 atoms, 4,096 k-points): 18 s on 4 vCPUs (Intel Xeon).", "r²SCAN single point, 38 runs: from 19 s (3 atoms, 4,096 k-points) to 2.7 min (12 atoms, 1,024 k-points) on 16 vCPUs, summing to 45 min.", "phonopy, phonon spectrum and thermal properties from given force constants (3 atoms): 2 s on 4 vCPUs (Intel Xeon).", "phonopy, phonon density of states from given force constants (3 atoms): 1 s on 4 vCPUs (Intel Xeon).", "phonopy, phonon dispersion from given force constants (3 atoms): 1 s on 4 vCPUs (Intel Xeon).", "Together these used 12 vCPU-hours."]}}